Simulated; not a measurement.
{"title": "Infrared bands before and after a step. First ligand exchange, on aminated monoclinic HfO₂(001), with 3.8 bridging NH₂ and 3.8 bridging OH per nm²: HfCl₄ binds at N–H and loses Cl as HCl", "sort": "first ligand exchange", "process": "Steps of this sort occur in a precursor's half-cycle of atomic layer deposition. These molecules and this surface are one of many combinations that were calculated for comparison, and need not be a working process.", "equation": "N–H* + HfCl₄ → N–HfCl₃* + HCl", "notation": "A star marks what is bound to the surface.", "surface": "aminated monoclinic HfO₂(001), with 3.8 bridging NH₂ and 3.8 bridging OH per nm²", "molecules": ["HfCl₄, hafnium tetrachloride", "HCl, hydrogen chloride"], "series": [{"series": "on several surfaces: HfCl₄ binds at X–H and loses Cl as HCl", "what_changes": "the surface", "here": "aminated monoclinic HfO₂(001), with 3.8 bridging NH₂ and 3.8 bridging OH per nm²"}, {"series": "on aminated monoclinic HfO₂(001), with 3.8 bridging NH₂ and 3.8 bridging OH per nm²: MCl₄ binds at N–H and loses Cl as HCl", "what_changes": "the central atom M", "here": "Hf"}, {"series": "on aminated monoclinic HfO₂(001), with 3.8 bridging NH₂ and 3.8 bridging OH per nm²: HfL₄ binds at N–H and loses L as HL", "what_changes": "the ligand L", "here": "Cl"}], "method": {"structures": "The slab was cut from the bulk crystal, with 4 trilayers, of which the lowest is held. NH₃ was split on it, at places that were sought with the learned potential PET-MAD and ranked in r²SCAN+rVV10. Its back has the same ending, which is held too. The cell has r²SCAN+rVV10's own lattice constants. A learned potential (or in a few steps a rule) proposed the step's product, and r²SCAN+rVV10 in our DFT code relaxed it and the surface before the step. Lower forms may exist. The periodic cell is 10.18 by 10.37 Å at 90°, with about 10 Å of vacuum along z. For this record each method relaxed all but the 40 held atoms again, in that same cell, by our quasi-Newton optimiser on VASP's forces, to 0.015 eV/Å unless a doubt says otherwise.", "dft": "Plane-wave PAW DFT in VASP 6.6.1, with a cutoff of 520 eV, the Γ point alone, Gaussian smearing of 0.01 eV, a dipole correction, and no spin unless a note says so. A value is r²SCAN+rVV10's unless it names another method.", "vibrations": "Each method's force constants are from central differences of its forces, at ±0.03 Å, or ±0.015 Å for an H on C, N, O, F or another H. Only the atoms whose positions are listed move: the added and the reacting groups, some other groups whose bond to H the step stretches, shortens or turns, and some of the atoms that hold them. The others are held in place, and atoms that a translation of the slab relates share their constants.", "bands": "A band gathers nearby modes with one assignment, and gives their summed intensity and their mean wavenumber, weighted by the intensities of r²SCAN+rVV10's modes. Another method's modes, and those with every moving H replaced by D, are matched by overlap, and left out where that is poor. Modes under 300 cm⁻¹ aren't given, nor the slab's own, nor most that are dark because like groups move out of phase. A band's coupling is the kinetic energy that the held neighbours would have as free masses, as a share of its own. It's stated from 4%, where the band is less sure, and the band is left out from 8%, or from 30% for a ligand's own motion. Some that are given still lie among the slab's own phonons, and would mix with them.", "assignments": "Our code makes the assignments, by each bond's share of the potential energy and the bends' kinetic energies. Shares are rough for bends, and for bonds in a ring or a bridge, so a name with a share under half is unsure too. “On” lists a group's bonded neighbours, and a dash says nothing of a bond's order. Symmetric and antisymmetric compare a bridge's bonds to like atoms, and otherwise the like bonds of the atom that is named first. A skeletal bend changes the directions of the named atom's bonds to heavy atoms. Its share is scaled down above 1100 cm⁻¹, where such motion is mostly recoil. A group is called hydrogen-bonded if its H points towards a C, N, O or F within 2.2 Å, and weakly so within 2.6 Å. Those limits are 2.3 and 2.9 Å for a heavier chalcogen or halogen, and 1.8 and 2.05 Å for a hydride. A force constant is the Cartesian one between the bond's two atoms, along the bond, and not a valence one.", "intensities": "An intensity is the usual double-harmonic one, per mole of cells, for only the named directions of the field. The normal one is from the slope of the whole cell's dipole, so it includes the slab's screening, and is that for a field in the vacuum. That slope is found from the forces in fields of ±0.1 V/Å in PBEsol, and otherwise from the displacements. The in-plane one sums both directions, from PBEsol's Born charges by perturbation theory, with no dipole correction. These are rough on so few k-points, and what their sum misses zero by is taken off the slab's own heavy atoms. ", "anharmonicity": "“With anharmonicity” is an estimate for stretches of H, which takes each bond as a Morse oscillator whose exponent is from DFT's forces at ±0.06 Å, with one exponent for all of a carbon's H. It's rough for hydrogen-bonded groups."}, "known_errors": ["Against 27 measured bands of groups on oxides and nitrides, mostly as powders or films, r²SCAN+rVV10's wavenumbers (with anharmonicity for stretches of H, and otherwise harmonic) are a median 1.5% off, or 27 cm⁻¹, with 11 too high. 25 are within 6%, and the worst is 9% off. Of 24 differences of 20 cm⁻¹ or more between like bands, 19 have the right sign, and their median error is 60%. 2 more measured bands couldn't be matched with a calculated one. 1 hadn't finished, and couldn't turn the verdict. That missed our marks, which were a median of 2.5%, nine in ten within 6%, four signs in five, and differences to 50%.", "Intensities weren't checked on surfaces. In 21 measured bands of 8 small gases, r²SCAN+rVV10's are a median 18% off, and lie between 0.7 and 1.6 times the measured ones, which are themselves unsure by 10 to 20%.", "The former's intensities of over 10 km/mol changed by a median of under 1% (at most 87%).", "The former's intensities of over 10 km/mol changed by a median 3% (at most 25%).", "Wavenumbers are unscaled, and are for this one structure at rest, with its periodic images moving in phase. Overtones, Fermi resonances, line widths, temperature, other conformers and sites, and coupling to groups that are held are all left out."], "before_the_step": {"moving_atoms": "N₃H₉O₄", "modes_given": "27 of 48", "bands": [{"assignment": "antisymmetric N–H stretch of NH₂ on two Hf", "at": "N117 N118 N119", "modes": 3, "harmonic_per_cm": {"r²SCAN+rVV10": 3556, "rev-vdW-DF2": 3456, "PBEsol": 3483}, "with_anharmonicity_per_cm": 3399, "harmonic_with_D_per_cm": 2617, "bond_Å": {"r²SCAN+rVV10": 1.014, "rev-vdW-DF2": 1.023, "PBEsol": 1.024}, "force_constant_eV_per_Å2": 40.9}, {"assignment": "symmetric N–H stretch of NH₂ on two Hf", "at": "N117 N118 N119", "modes": 3, "harmonic_per_cm": {"r²SCAN+rVV10": 3474, "rev-vdW-DF2": 3377, "PBEsol": 3397}, "with_anharmonicity_per_cm": 3316, "harmonic_with_D_per_cm": 2512, "in_plane_intensity_km_per_mol": {"PBEsol": 0.8}, "bond_Å": {"r²SCAN+rVV10": 1.014, "rev-vdW-DF2": 1.023, "PBEsol": 1.024}, "force_constant_eV_per_Å2": 40.9}, {"assignment": "O–H stretch of hydrogen-bonded OH on two Hf", "at": "O106 O107 O108", "modes": 3, "harmonic_per_cm": {"r²SCAN+rVV10": 3070, "rev-vdW-DF2": 2900, "PBEsol": 2796}, "range_per_cm": [3069, 3082], "with_anharmonicity_per_cm": 2750, "harmonic_with_D_per_cm": 2240, "bond_Å": {"r²SCAN+rVV10": 0.997, "rev-vdW-DF2": 1.011, "PBEsol": 1.02}, "force_constant_eV_per_Å2": 33.4, "hydrogen_bond": "1.71 Å from H to O"}, {"assignment": "scissor of NH₂ on two Hf", "at": "N117 N118 N119", "modes": 3, "harmonic_per_cm": {"r²SCAN+rVV10": 1561, "rev-vdW-DF2": 1519, "PBEsol": 1488}, "harmonic_with_D_per_cm": 1149}, {"assignment": "bend of OH on two Hf", "at": "O106 O107 O108", "modes": 3, "harmonic_per_cm": {"r²SCAN+rVV10": 1212, "rev-vdW-DF2": 1199, "PBEsol": 1206}, "range_per_cm": [1211, 1215], "harmonic_with_D_per_cm": 875, "normal_intensity_km_per_mol": {"r²SCAN+rVV10": 1.3, "rev-vdW-DF2": 1.5, "PBEsol": 1.2}}, {"assignment": "bend of OH on two Hf", "at": "O106 O107 O108", "modes": 3, "harmonic_per_cm": {"r²SCAN+rVV10": 847, "rev-vdW-DF2": 843, "PBEsol": 884}, "range_per_cm": [844, 848], "harmonic_with_D_per_cm": 618}, {"assignment": "wag of NH₂ on two Hf", "at": "N117 N118 N119", "share_percent": 74, "mixed_with": "twist of NH₂ on two Hf (22%)", "modes": 3, "harmonic_per_cm": {"r²SCAN+rVV10": 724, "rev-vdW-DF2": 707, "PBEsol": 682}, "range_per_cm": [724, 733], "harmonic_with_D_per_cm": 559}, {"assignment": "twist of NH₂ on two Hf", "at": "N117 N118 N119", "share_percent": 61, "mixed_with": "wag of NH₂ on two Hf (26%)", "modes": 3, "harmonic_per_cm": {"r²SCAN+rVV10": 688, "rev-vdW-DF2": 668, "PBEsol": 667}, "range_per_cm": [682, 692]}, {"assignment": "rock of NH₂ on two Hf", "at": "N117 N118 N119", "share_percent": 80, "modes": 3, "harmonic_per_cm": {"r²SCAN+rVV10": 582, "rev-vdW-DF2": 573, "PBEsol": 559}, "range_per_cm": [581, 586], "harmonic_with_D_per_cm": 462}], "strongest_left_out_for_their_coupling": ["antisymmetric Hf–O stretch of OH on two Hf", "Hf–N stretch of NH₂ on two Hf", "Hf–O stretch of OH on two Hf"], "agreement": "rev-vdW-DF2's wavenumbers lie a mean 2.5% below r²SCAN+rVV10's, and it agrees on the order of 6 of 6 pairs of bands 20 to 200 cm⁻¹ apart. PBEsol's wavenumbers lie a mean 3.0% below r²SCAN+rVV10's, and it agrees on the order of 6 of 6 pairs of bands 20 to 200 cm⁻¹ apart.", "positions_Å": "O106 5.61 9.64 15.42; O107 10.70 9.64 15.42; O108 10.70 4.45 15.42; H110 11.32 10.36 15.72; H111 11.32 5.17 15.72; H112 6.23 10.36 15.72; O114 7.40 11.59 15.88; N117 8.07 9.01 16.29; N118 13.16 3.82 16.29; N119 13.16 9.01 16.29; H121 8.73 8.31 16.61; H122 13.82 3.13 16.61; H123 13.82 8.31 16.61; H125 12.63 4.13 17.10; H126 7.55 9.31 17.10; H128 12.63 9.31 17.10"}, "after_the_step": {"moving_atoms": "Hf₅N₃H₈O₄Cl₃", "modes_given": "29 of 69", "bands": [{"assignment": "O–H stretch of hydrogen-bonded OH on three Hf", "at": "O106", "modes": 1, "harmonic_per_cm": {"r²SCAN+rVV10": 3532, "rev-vdW-DF2": 3370, "PBEsol": 3336}, "with_anharmonicity_per_cm": 3325, "harmonic_with_D_per_cm": 2567, "bond_Å": {"r²SCAN+rVV10": 0.976, "rev-vdW-DF2": 0.989, "PBEsol": 0.993}, "force_constant_eV_per_Å2": 41.8, "hydrogen_bond": "2.04 Å from H to O"}, {"assignment": "antisymmetric N–H stretch of weakly hydrogen-bonded NH₂ on two Hf", "at": "N118 N119", "modes": 2, "harmonic_per_cm": {"r²SCAN+rVV10": 3525, "rev-vdW-DF2": 3420, "PBEsol": 3442}, "range_per_cm": [3519, 3528], "with_anharmonicity_per_cm": 3367, "harmonic_with_D_per_cm": 2592, "normal_intensity_km_per_mol": {"r²SCAN+rVV10": 0.2, "rev-vdW-DF2": 0.2, "PBEsol": 1.7}, "bond_Å": {"r²SCAN+rVV10": 1.016, "rev-vdW-DF2": 1.026, "PBEsol": 1.027}, "force_constant_eV_per_Å2": 40.2, "hydrogen_bond": "2.47 Å from H to Cl"}, {"assignment": "N–H stretch of NH on three Hf", "at": "N117", "modes": 1, "harmonic_per_cm": {"r²SCAN+rVV10": 3502, "rev-vdW-DF2": 3396, "PBEsol": 3423}, "with_anharmonicity_per_cm": 3344, "harmonic_with_D_per_cm": 2559, "normal_intensity_km_per_mol": {"r²SCAN+rVV10": 0.1, "rev-vdW-DF2": 0.1, "PBEsol": 0.1}, "bond_Å": {"r²SCAN+rVV10": 1.016, "rev-vdW-DF2": 1.026, "PBEsol": 1.026}, "force_constant_eV_per_Å2": 41.0}, {"assignment": "symmetric N–H stretch of weakly hydrogen-bonded NH₂ on two Hf", "at": "N118 N119", "modes": 2, "harmonic_per_cm": {"r²SCAN+rVV10": 3447, "rev-vdW-DF2": 3346, "PBEsol": 3338}, "with_anharmonicity_per_cm": 3287, "harmonic_with_D_per_cm": 2495, "bond_Å": {"r²SCAN+rVV10": 1.017, "rev-vdW-DF2": 1.026, "PBEsol": 1.028}, "force_constant_eV_per_Å2": 39.8, "hydrogen_bond": "2.46 Å from H to Cl"}, {"assignment": "O–H stretch of hydrogen-bonded OH on two Hf", "at": "O108", "modes": 1, "harmonic_per_cm": {"r²SCAN+rVV10": 2948, "rev-vdW-DF2": 2763, "PBEsol": 2625}, "with_anharmonicity_per_cm": 2596, "harmonic_with_D_per_cm": 2152, "normal_intensity_km_per_mol": {"r²SCAN+rVV10": 1.0, "rev-vdW-DF2": 0.7, "PBEsol": 0.7}, "bond_Å": {"r²SCAN+rVV10": 1.003, "rev-vdW-DF2": 1.02, "PBEsol": 1.03}, "force_constant_eV_per_Å2": 30.8, "hydrogen_bond": "1.66 Å from H to O"}, {"assignment": "O–H stretch of hydrogen-bonded OH on two Hf", "at": "O107", "modes": 1, "harmonic_per_cm": {"r²SCAN+rVV10": 2797, "rev-vdW-DF2": 2638, "PBEsol": 2479}, "harmonic_with_D_per_cm": 2043, "normal_intensity_km_per_mol": {"r²SCAN+rVV10": 1.6, "rev-vdW-DF2": 1.2, "PBEsol": 1.4}, "bond_Å": {"r²SCAN+rVV10": 1.011, "rev-vdW-DF2": 1.027, "PBEsol": 1.039}, "force_constant_eV_per_Å2": 27.8, "hydrogen_bond": "1.58 Å from H to O"}, {"assignment": "scissor of NH₂ on two Hf", "at": "N118 N119", "modes": 2, "harmonic_per_cm": {"r²SCAN+rVV10": 1569, "rev-vdW-DF2": 1528, "PBEsol": 1498}, "harmonic_with_D_per_cm": 1153}, {"assignment": "bend of OH on two Hf", "at": "O107", "modes": 1, "harmonic_per_cm": {"r²SCAN+rVV10": 1271, "rev-vdW-DF2": 1251, "PBEsol": 1265}, "harmonic_with_D_per_cm": 917, "normal_intensity_km_per_mol": {"r²SCAN+rVV10": 0.2, "rev-vdW-DF2": 0.2, "PBEsol": 0.2}}, {"assignment": "bend of OH on two Hf", "at": "O108", "modes": 1, "harmonic_per_cm": {"r²SCAN+rVV10": 1227, "rev-vdW-DF2": 1213, "PBEsol": 1224}, "harmonic_with_D_per_cm": 886, "normal_intensity_km_per_mol": {"r²SCAN+rVV10": 0.2, "rev-vdW-DF2": 0.3, "PBEsol": 0.2}}, {"assignment": "bend of OH on three Hf", "at": "O106", "modes": 1, "harmonic_per_cm": {"r²SCAN+rVV10": 1000, "rev-vdW-DF2": 985, "PBEsol": 963}, "harmonic_with_D_per_cm": 731, "normal_intensity_km_per_mol": {"r²SCAN+rVV10": 0.8, "rev-vdW-DF2": 0.7, "PBEsol": 1.0}}, {"assignment": "bend of OH on two Hf", "at": "O107 O108", "modes": 2, "harmonic_per_cm": {"r²SCAN+rVV10": 875, "rev-vdW-DF2": 871, "PBEsol": 916}, "range_per_cm": [869, 879], "harmonic_with_D_per_cm": 641}, {"assignment": "wag of NH₂ on two Hf", "at": "N118 N119", "modes": 2, "harmonic_per_cm": {"r²SCAN+rVV10": 798, "rev-vdW-DF2": 783, "PBEsol": 770}, "range_per_cm": [796, 805], "by_field_per_cm": {"normal": 805, "in_plane": 798}, "harmonic_with_D_per_cm": 610}, {"assignment": "bend of NH on three Hf", "at": "N117", "modes": 1, "harmonic_per_cm": {"r²SCAN+rVV10": 758, "rev-vdW-DF2": 756, "PBEsol": 728}}, {"assignment": "bend of NH on three Hf", "at": "N117", "share_percent": 43, "mixed_with": "twist of NH₂ on two Hf (19%); bend of OH on three Hf (16%)", "modes": 2, "harmonic_per_cm": {"r²SCAN+rVV10": 711, "rev-vdW-DF2": 692, "PBEsol": 683}, "range_per_cm": [709, 715]}, {"assignment": "bend of OH on three Hf", "at": "O106", "share_percent": 45, "mixed_with": "twist of NH₂ on two Hf (31%)", "modes": 1, "harmonic_per_cm": {"r²SCAN+rVV10": 706, "rev-vdW-DF2": 685, "PBEsol": 682}}, {"assignment": "twist of NH₂ on two Hf", "at": "N118", "share_percent": 71, "mixed_with": "wag of NH₂ on two Hf (16%)", "modes": 1, "harmonic_per_cm": {"r²SCAN+rVV10": 701, "rev-vdW-DF2": 684, "PBEsol": 685}, "harmonic_with_D_per_cm": 501, "normal_intensity_km_per_mol": {"r²SCAN+rVV10": 0.1, "rev-vdW-DF2": 1.6, "PBEsol": 2.2}}, {"assignment": "Hf–N stretch of NH on three Hf", "at": "N117", "share_percent": 38, "mixed_with": "bend of NH on three Hf (34%)", "modes": 1, "harmonic_per_cm": {"r²SCAN+rVV10": 661, "rev-vdW-DF2": 641, "PBEsol": 637}, "bond_Å": {"r²SCAN+rVV10": 2.072, "rev-vdW-DF2": 2.081, "PBEsol": 2.074}, "force_constant_eV_per_Å2": 11.3}, {"assignment": "antisymmetric Hf–O stretch of OH on two Hf", "at": "O107", "share_percent": 46, "mixed_with": "antisymmetric Hf–N stretch of NH on three Hf (17%)", "coupling_percent": 6, "modes": 1, "harmonic_per_cm": {"r²SCAN+rVV10": 607, "rev-vdW-DF2": 593, "PBEsol": 589}, "bond_Å": {"r²SCAN+rVV10": 2.072, "rev-vdW-DF2": 2.078, "PBEsol": 2.07}, "force_constant_eV_per_Å2": 8.3}, {"assignment": "rock of NH₂ on two Hf", "at": "N118 N119", "share_percent": 73, "coupling_percent": 4, "modes": 2, "harmonic_per_cm": {"r²SCAN+rVV10": 580, "rev-vdW-DF2": 571, "PBEsol": 561}, "normal_intensity_km_per_mol": {"r²SCAN+rVV10": 0.2, "rev-vdW-DF2": 0.4, "PBEsol": 0.1}}, {"assignment": "Hf–Cl stretch of Cl on Hf", "at": "Cl133", "modes": 1, "harmonic_per_cm": {"r²SCAN+rVV10": 362, "rev-vdW-DF2": 354, "PBEsol": 358}, "harmonic_with_D_per_cm": 362, "bond_Å": {"r²SCAN+rVV10": 2.347, "rev-vdW-DF2": 2.353, "PBEsol": 2.34}, "force_constant_eV_per_Å2": 12.8}, {"assignment": "Hf–Cl stretch of Cl on Hf", "at": "Cl130", "coupling_percent": 8, "modes": 1, "harmonic_per_cm": {"r²SCAN+rVV10": 319, "rev-vdW-DF2": 315, "PBEsol": 318}, "harmonic_with_D_per_cm": 318, "bond_Å": {"r²SCAN+rVV10": 2.404, "rev-vdW-DF2": 2.404, "PBEsol": 2.393}, "force_constant_eV_per_Å2": 8.7}], "strongest_left_out_for_their_coupling": ["antisymmetric Hf–O stretch of OH on two Hf", "Hf–N stretch of NH on three Hf", "Hf–N stretch of NH₂ on two Hf", "antisymmetric Hf–N stretch of NH₂ on two Hf", "Hf–O stretch of OH on two Hf", "skeletal bend at Hf on N and six O"], "agreement": "rev-vdW-DF2's wavenumbers lie a mean 2.6% below r²SCAN+rVV10's, and it agrees on the order of 43 of 44 pairs of bands 20 to 200 cm⁻¹ apart. PBEsol's wavenumbers lie a mean 3.2% below r²SCAN+rVV10's, and it agrees on the order of 42 of 44 pairs of bands 20 to 200 cm⁻¹ apart."}, "difference_spectrum": {"about": "r²SCAN+rVV10's harmonic spectrum of the moving groups alone, after the step less before, for a field along the normal, with Gaussian lines 20 cm⁻¹ wide at half height. These are its largest peaks above 1060 cm⁻¹ that come from the bands given, each as the km/mol of one line of the same height. A band that only shifts makes a loss beside a gain, though one of the two can be too low or too weak to be listed. Gases aren't included. Nor are any groups that were held, whose intensities can change by as much or more, as an adsorbate screens or turns them.", "peaks": [{"per_cm": 3556, "mostly": "antisymmetric N–H stretch of NH₂ on two Hf"}, {"per_cm": 3531, "mostly": "O–H stretch of hydrogen-bonded OH on three Hf"}, {"per_cm": 3474, "mostly": "symmetric N–H stretch of NH₂ on two Hf"}, {"per_cm": 3447, "mostly": "symmetric N–H stretch of weakly hydrogen-bonded NH₂ on two Hf"}, {"per_cm": 3070, "mostly": "O–H stretch of hydrogen-bonded OH on two Hf"}, {"per_cm": 2797, "gain": 1.6, "mostly": "O–H stretch of hydrogen-bonded OH on two Hf"}, {"per_cm": 1579, "mostly": "scissor of NH₂ on two Hf"}, {"per_cm": 1559, "mostly": "scissor of NH₂ on two Hf"}, {"per_cm": 1212, "loss": 1.3, "mostly": "bend of OH on two Hf"}], "held_groups": "By PBEsol's forces in fields of ±0.1 V/Å, and with each bond as a local mode, the held bonds' stretches' summed normal intensity goes from 4 to 5 km/mol for 2 N–H and from 1 to 2 km/mol for 1 O–H."}, "run_times": ["r²SCAN+rVV10 relaxation in VASP, after a rough warm-up in PBEsol, 2 runs (128 to 131 atoms): 1,429 to 1,595 s each on 32 vCPUs (AMD EPYC).", "r²SCAN+rVV10 force constants and dipole derivatives by finite differences in VASP, after a rough warm-up in PBEsol, 9 runs (128 to 131 atoms): 2,038 to 9,231 s each on 32 vCPUs (AMD EPYC, Intel Xeon).", "rev-vdW-DF2 relaxation in VASP, after a rough warm-up in PBEsol, 2 runs (128 to 131 atoms): 1,233 to 2,496 s each on 16 vCPUs (AMD EPYC).", "rev-vdW-DF2 force constants and dipole derivatives by finite differences in VASP, after a rough warm-up in PBEsol, 7 runs (128 to 131 atoms): 1,617 to 10,004 s each on 16 vCPUs (AMD EPYC, Intel Xeon).", "PBEsol relaxation in VASP, after a rough warm-up in PBEsol, 2 runs (128 to 131 atoms): 1,445 to 1,510 s each on 16 vCPUs (AMD EPYC, Intel Xeon).", "PBEsol force constants and dipole derivatives by finite differences in VASP, after a rough warm-up in PBEsol, 7 runs (128 to 131 atoms): 955 to 7,084 s each on 16 vCPUs (AMD EPYC, Intel Xeon).", "PBEsol Born charges by perturbation theory in VASP, after a rough warm-up in PBEsol, 2 runs (128 to 131 atoms): 4,452 to 6,508 s each on 16 vCPUs (AMD EPYC).", "PBEsol forces in two fields along the normal in VASP, after a rough warm-up in PBEsol, 2 runs (128 to 131 atoms): 567 to 600 s each on 16 vCPUs (AMD EPYC)."]}